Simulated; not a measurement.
{"formula": "In4Se3", "space_group": "Pnnm", "property": "relaxed structure and ground state", "method": {"name": "r²SCAN+D4", "program": "dft", "in_general": "The crystal is relaxed with density functional theory in a plane-wave PAW code, using r²SCAN+D4, with spin. That is r²SCAN, a meta-GGA functional, with the D4 correction for dispersion forces. DFT starts from a learned potential's guess (PET-MAD or PET-OMat) where that lies near the starting structure, and from the starting structure too where the guess goes far. A few collinear magnetic orders are tried wherever a moment survives, and the relaxation keeps the starting symmetry unless such an order lowers it. All this is at 0 K, for perfectly ordered crystals, without zero-point energy, spin–orbit coupling or a Hubbard U. D4 adds an attraction between pairs of atoms, whose strength goes by their elements, their numbers of neighbours and their estimated charges, and a term for triples. For many elements the pairs' strength can change abruptly with the number of neighbours, which put steps of up to 40 meV per atom in the energies of their measured crystals as we scaled the cells. Such steps turned up with Be, Na, Mg, K, Ca, Cr, Mn, Fe, Co, Ni, Rb, Sr, Tc, Ru, Pd, In, Sn, Cs, Ba, Eu, Re, Os, Tl and Pb, though seldom with some of them. Smaller ones, of up to about 7 meV per atom, also turned up with some of the other elements, most often Mo and W."}, "notes": ["The dispersion term of r²SCAN+D4 can change abruptly with an atom's number of neighbours. As we scaled measured crystals' cells, this put steps of up to 8 meV per atom in the energies of some with In. We didn't check this crystal or its elements' references for such a step. One could make its cell and energy wrong."], "values": {"volume_Å3_per_atom": 28.56, "density_g_per_cm3": 5.78, "formation_energy_eV_per_atom": -0.563, "band_gap_eV": 0.54, "least_direct_gap_eV": 0.54, "magnetic_order": "none"}, "structure": {"cell": {"a": 12.415, "b": 15.744, "c": 4.091}, "sites": [["In", "4g", 0.0215, 0.1851, 0], ["In", "4g", 0.1092, 0.4221, 0], ["In", "4g", 0.1441, 0.0377, 0], ["In", "4g", 0.1628, 0.7116, 0], ["Se", "4g", 0.3463, 0.431, 0], ["Se", "4g", 0.3473, 0.101, 0], ["Se", "4g", 0.3636, 0.7676, 0]], "relaxed_in": "r²SCAN+D4", "starting_structure": "a calculated one from the Materials Project", "before_relaxation": {"space_group": "Pnnm", "cell": {"a": 12.485, "b": 15.579, "c": 4.115}, "sites": [["In", "4g", 0.0263, 0.188, 0], ["In", "4g", 0.1069, 0.4247, 0], ["In", "4g", 0.1439, 0.0361, 0], ["In", "4g", 0.1603, 0.7108, 0], ["Se", "4g", 0.343, 0.4293, 0], ["Se", "4g", 0.3472, 0.0988, 0], ["Se", "4g", 0.3599, 0.7705, 0]]}}, "notes_on_the_results": {"notes": ["Relaxed In₄Se₃: space group Pnnm, 28 atoms in the primitive cell, 28.56 Å³ per atom, 5.78 g/cm³", "Neighbours: In1 has 2 In at 2.78 and 2.81 Å and 4 Se (2 at 2.81 and 2 at 3.50 Å) [InSe₄, flat, with angles of 71, 93, 98 and 169°]. In2 has 5 Se (1 at 2.95, 2 at 3.20 and 2 at 3.52 Å) and 1 In at 3.66 Å [2 more Se at 3.86 Å]. In3 and In4 have 3 Se at 2.64 to 2.71 Å and 1 In at 2.78 to 2.81 Å [InSe₃, with angles of 99, 101 and 105°]. Se1 and Se2 have 5 In (3 at 2.65 to 2.95 and 2 at 3.50 to 3.52 Å). Se3 has 5 In (1 at 2.64, 2 at 2.81 and 2 at 3.20 Å).", "Formation energy: −0.563 eV per atom, from fcc In (space group Fm-3m, not its usual form) and trigonal Se (space group P3_121).", "Magnetism: no moments survive from a start with parallel spins.", "Band gap (r²SCAN+D4): 0.54 eV, direct, at Γ."]}, "run_times": {"this_calculation": ["r²SCAN+D4 single point (28 atoms, 12 k-points, spin-polarised): 39 s on 4 vCPUs (AMD EPYC).", "r²SCAN+D4 relaxation, 2 runs (28 atoms): 33 s (60 k-points, 2 steps) and 43 s (24 k-points, 9 steps) on 16 vCPUs (AMD EPYC).", "r²SCAN+D4 single point with band energies, 2 runs (28 atoms, 32 k-points): 15 s (bands at 4 k-points) and 68 s (bands at 70 k-points) on 16 vCPUs (AMD EPYC).", "Together these used 45 vCPU-minutes."]}}